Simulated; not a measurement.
{"material": "amorphous SiO₂/largely crystalline HfO₂ with an oxide layer of Ac, at 3.6×10¹⁴ cations/cm²", "family": "thinner and thicker dipole layers between amorphous silica and largely crystalline hafnia", "design": {"dopant": "Ac", "codopant": null, "share": 50, "cations": 4}, "added_cations_1e14_per_cm2": {"Ac": 3.63}, "method": "Learned potentials made this structure. NEP89 quenched the two films, and PET-MAD relaxed them, and then, with every mass set to 25 u, melted the middle of the stack at 5000 K, held it at 3200 K for 4.5 ps, cooled it to 1400 K in 9 ps and then to 100 K, and relaxed it. r²SCAN at 500 eV (PAW, Γ point, dipole correction) then relaxed it for up to 12 steps, towards 0.12 eV/Å. Atoms tagged 0 stayed where the potentials put them, and those tagged 2 moved as one body. The undoped stacks' and crystalline oxides' values were calculated beforehand in the DFT code, with the same PAW files. A threshold shift is the vacuum step of a blank, which is the same stack with a layer of HfO₂, less this stack's. The blank's layer has as many cations as this one. What HSE06 adds to the blank is taken from a blank with eight. No cell was tested for whether bonds still join the silica to the hafnia.", "check_against_measurements": "At this dose the method failed its check. With La, Al and Y, mean shifts from the blank were 0.165 V off, where predicting no shift gives 0.166, though the three came out in the measured order. From the stack with no layer, which wasn't the check's zero, they were 0.05 V off. The measured values were interpolated or scaled from other doses, and the other elements and quantities are unchecked at this one. No measured shift was compared for Ac.", "limits": "There is no silicon channel, gate metal or fixed charge, and the layer was put at the interface by hand. The potentials have no explicit long-range electrostatics. PET-MAD's energies favour large dipoles more than r²SCAN's do, so it probably exaggerates differences between layers. The slab's free faces can set its gap. The melt's height is fixed by an assumed volume for each oxide, which the added thickness mostly repeats.", "note": "This is one small glass. Its step scatters from glass to glass by 0.6 to 1.2 V, depending on the layer, so only the mean of many is a prediction. A state's shares are as the DFT code divides it among the atoms, and another division would give other shares.", "zero_of_the_shifts": "The blank only adds HfO₂ to HfO₂, which should shift nothing, yet its vacuum step lies 0.21 ± 0.05 V from that of the stack with no layer, for an unknown cause. So the zero of these shifts is unsure by about that much, and those from the blank were mostly more negative than the measured ones.", "threshold_shift_of_all_cells_V": {"mean": -0.321, "standard_error": 0.074, "cells": 128, "mean_from_the_stack_with_no_layer": -0.108}, "r2SCAN": {"vacuum_step_hafnia_less_silica_eV": 0.63, "slab_gap_eV": 2.104, "highest_filled_state_shares": {"O": 0.95, "Si": 0.0, "Hf": 0.03, "Ac": 0.02}, "lowest_empty_state_shares": {"O": 0.53, "Si": 0.46, "Hf": 0.0, "Ac": 0.01}, "threshold_shift_V": -2.001, "largest_force_left_eV_per_angstrom": 0.09, "dopants": {"Ac": {"effective_coordination_number": 5.4, "oxygen_bond_angstrom": 2.502, "share_of_its_oxygens_on_Si": 0.38, "share_of_its_oxygens_on_Hf": 0.76}}, "Si_O_Si_bridges": 43, "oxygens_on_one_Si": 9, "O_O_bonds": 0}, "structure_from_the_learned_potentials": {"cell_angstrom": [10.5, 10.5, 28.0], "elements": "O O O O O O O O O Si O O Si Si O Si Si Si O O O O O O O Si O O O O O Si O O O O O O O O O O Si Si Si O Si O O O Si O O O Si Si O O Si Si Si O Si O Si Si O O Si O Si Si O Hf O O O O O O O Hf Hf O O O Hf Hf O Hf O O O Hf Hf O Hf O O O Hf O O O O O O Hf O O O O Hf O O Hf O Hf Hf O O O O Hf O Hf O O O O O Hf O Hf Hf O Hf Hf O Hf O Hf O O O Ac Ac O Ac O Ac O O O", "tags": "1001000100101011101011011101100011011110001100100000001011101111101100002221211212211121211222111111121212112122211111221221121112222212212221221111111111", "positions_angstrom": [[3.105, 2.832, 10.087], [7.977, 2.748, 6.807], [0.426, 9.484, 7.389], [2.449, 7.305, 17.445], [2.584, 2.646, 5.679], [4.185, 0.449, 6.14], [9.515, 9.741, 5.202], [1.27, 5.539, 9.651], [2.039, 4.202, 7.706], [7.746, 1.691, 8.002], [8.605, 9.818, 13.47], [6.371, 1.012, 7.546], [2.706, 1.418, 9.389], [0.568, 9.525, 5.763], [1.522, 3.456, 17.021], [5.429, 5.423, 9.604], [1.617, 5.173, 12.988], [9.56, 9.828, 8.177], [4.679, 8.778, 10.612], [1.297, 8.131, 5.265], [8.967, 5.859, 10.055], [4.089, 0.585, 9.6], [8.597, 4.931, 5.565], [7.366, 6.284, 16.642], [7.717, 2.334, 9.513], [3.856, 3.529, 11.371], [0.085, 3.268, 6.177], [9.955, 3.455, 10.637], [6.16, 6.783, 10.201], [8.351, 9.051, 7.422], [9.152, 0.88, 8.007], [5.559, 10.349, 6.798], [4.624, 2.632, 12.46], [0.3, 5.483, 12.019], [2.138, 6.81, 7.441], [1.475, 0.743, 10.223], [10.117, 9.462, 9.657], [6.429, 0.756, 12.796], [2.707, 4.365, 12.102], [9.245, 4.48, 8.149], [2.243, 1.184, 7.832], [7.773, 6.522, 7.516], [10.403, 5.156, 10.488], [6.043, 8.075, 11.255], [9.147, 3.828, 6.641], [1.614, 5.299, 5.383], [5.177, 1.503, 13.504], [8.038, 7.598, 5.18], [1.598, 0.23, 5.43], [6.657, 4.666, 8.776], [1.607, 3.85, 6.187], [4.051, 5.562, 8.699], [10.165, 6.702, 6.545], [6.602, 9.758, 5.659], [8.906, 2.284, 10.566], [1.216, 6.734, 6.106], [1.111, 4.263, 14.193], [5.614, 7.756, 12.774], [4.111, 9.496, 9.262], [2.69, 1.112, 6.262], [5.618, 2.339, 16.637], [2.288, 6.529, 13.569], [7.736, 10.385, 12.32], [2.523, 9.076, 9.186], [1.21, 9.597, 10.138], [8.066, 5.465, 8.697], [5.027, 4.505, 10.847], [8.742, 1.093, 11.561], [8.619, 6.443, 6.144], [5.19, 9.317, 8.03], [2.451, 5.576, 8.454], [8.099, 9.102, 5.81], [5.467, 3.827, 21.003], [3.997, 7.328, 22.39], [2.702, 2.081, 22.765], [6.956, 9.21, 19.07], [5.144, 9.077, 22.816], [5.469, 2.181, 14.968], [9.268, 5.891, 18.711], [7.997, 3.829, 20.813], [9.325, 3.715, 17.063], [6.584, 5.577, 21.294], [1.333, 2.08, 21.29], [3.432, 0.327, 16.797], [0.368, 6.762, 16.209], [1.507, 8.961, 14.775], [1.334, 9.079, 21.288], [0.362, 7.115, 18.263], [10.395, 2.077, 22.817], [2.399, 0.07, 18.549], [4.066, 5.345, 18.62], [2.702, 9.082, 22.763], [2.701, 5.583, 22.764], [3.997, 0.327, 22.393], [8.177, 3.865, 18.692], [4.098, 9.327, 18.754], [2.612, 3.897, 18.608], [6.724, 8.909, 15.838], [0.222, 1.571, 15.36], [6.721, 3.531, 16.95], [6.34, 7.22, 14.823], [2.747, 7.329, 20.806], [6.012, 0.852, 17.203], [5.142, 5.577, 22.816], [4.115, 8.369, 15.346], [7.952, 5.58, 22.769], [6.748, 2.272, 19.225], [5.564, 5.28, 17.225], [0.217, 3.83, 21.004], [5.402, 7.401, 17.812], [0.218, 7.33, 21.003], [10.396, 9.079, 22.816], [9.248, 7.329, 22.396], [0.785, 0.135, 17.458], [8.726, 0.767, 17.008], [5.032, 9.459, 16.887], [7.932, 6.473, 14.044], [2.268, 7.362, 15.467], [3.996, 3.827, 22.394], [7.997, 0.329, 20.811], [9.311, 8.345, 17.861], [7.953, 2.081, 22.77], [7.999, 7.328, 20.811], [10.442, 1.994, 17.41], [1.478, 5.52, 19.17], [6.584, 2.079, 21.296], [1.464, 8.797, 19.213], [3.881, 0.578, 13.702], [6.758, 5.443, 19.112], [2.747, 0.329, 20.807], [5.469, 0.329, 21.004], [9.25, 0.328, 22.394], [0.218, 0.329, 21.0], [1.332, 5.581, 21.29], [3.671, 7.37, 18.953], [5.144, 2.078, 22.82], [6.585, 9.079, 21.293], [7.711, 0.618, 18.671], [5.471, 7.328, 21.002], [9.247, 3.828, 22.397], [7.953, 9.081, 22.768], [7.676, 7.308, 18.447], [2.744, 3.829, 20.809], [10.394, 5.579, 22.818], [1.775, 2.025, 19.112], [9.686, 9.668, 15.576], [9.399, 5.116, 15.21], [4.26, 3.141, 17.145], [2.381, 2.203, 15.166], [5.01, 5.784, 15.418], [3.225, 8.957, 12.918], [1.364, 8.918, 11.54], [9.273, 2.116, 19.087], [7.209, 9.242, 11.225]]}, "structure_after_r2SCAN": {"cell_angstrom": [10.5, 10.5, 28.0], "elements": "O O O O O O O O O Si O O Si Si O Si Si Si O O O O O O O Si O O O O O Si O O O O O O O O O O Si Si Si O Si O O O Si O O O Si Si O O Si Si Si O Si O Si Si O O Si O Si Si O Hf O O O O O O O Hf Hf O O O Hf Hf O Hf O O O Hf Hf O Hf O O O Hf O O O O O O Hf O O O O Hf O O Hf O Hf Hf O O O O Hf O Hf O O O O O Hf O Hf Hf O Hf Hf O Hf O Hf O O O Ac Ac O Ac O Ac O O O", "tags": "1001000100101011101011011101100011011110001100100000001011101111101100002221211212211121211222111111121212112122211111221221121112222212212221221111111111", "positions_angstrom": [[3.112, 2.788, 10.012], [7.977, 2.748, 6.807], [0.426, 9.484, 7.389], [2.098, 6.724, 17.401], [2.584, 2.646, 5.679], [4.185, 0.449, 6.14], [9.515, 9.741, 5.202], [1.257, 5.524, 9.636], [2.039, 4.202, 7.706], [7.746, 1.691, 8.002], [8.532, 9.604, 13.328], [6.371, 1.012, 7.546], [2.708, 1.353, 9.399], [0.568, 9.525, 5.763], [1.172, 2.952, 16.93], [5.417, 5.379, 9.617], [1.481, 4.855, 12.993], [9.56, 9.828, 8.177], [4.592, 8.642, 10.574], [1.297, 8.131, 5.265], [8.969, 5.85, 10.04], [4.094, 0.528, 9.596], [8.597, 4.931, 5.565], [7.028, 5.735, 16.551], [7.689, 2.32, 9.5], [3.828, 3.431, 11.348], [0.085, 3.268, 6.177], [9.924, 3.397, 10.569], [6.163, 6.726, 10.174], [8.351, 9.051, 7.422], [9.152, 0.88, 8.007], [5.559, 10.349, 6.798], [4.614, 2.49, 12.37], [0.239, 5.353, 12.009], [2.138, 6.81, 7.441], [1.475, 0.673, 10.214], [10.099, 9.444, 9.64], [6.356, 0.613, 12.748], [2.618, 4.178, 12.057], [9.245, 4.48, 8.149], [2.243, 1.184, 7.832], [7.773, 6.522, 7.516], [10.388, 5.108, 10.47], [5.975, 7.988, 11.238], [9.147, 3.828, 6.641], [1.614, 5.299, 5.383], [5.012, 1.263, 13.376], [8.038, 7.598, 5.18], [1.598, 0.23, 5.43], [6.657, 4.666, 8.776], [1.607, 3.85, 6.187], [4.051, 5.562, 8.699], [10.165, 6.702, 6.545], [6.602, 9.758, 5.659], [8.856, 2.242, 10.582], [1.216, 6.734, 6.106], [0.911, 3.844, 14.071], [5.55, 7.58, 12.727], [4.089, 9.442, 9.259], [2.69, 1.112, 6.262], [5.3, 1.829, 16.575], [2.136, 6.184, 13.624], [7.652, 10.264, 12.252], [2.504, 9.067, 9.089], [1.21, 9.529, 10.104], [8.066, 5.465, 8.697], [4.967, 4.467, 10.845], [8.644, 1.026, 11.528], [8.619, 6.443, 6.144], [5.19, 9.317, 8.03], [2.451, 5.576, 8.454], [8.099, 9.102, 5.81], [5.051, 3.255, 20.907], [3.581, 6.755, 22.295], [2.286, 1.508, 22.67], [6.507, 8.683, 18.937], [4.728, 8.505, 22.72], [5.204, 1.787, 14.904], [8.9, 5.364, 18.58], [7.581, 3.256, 20.717], [8.977, 3.174, 17.011], [6.168, 5.005, 21.198], [0.917, 1.508, 21.195], [3.144, -0.216, 16.767], [-0.007, 6.465, 16.088], [1.31, 8.671, 14.719], [0.918, 8.507, 21.192], [-0.012, 6.613, 18.19], [9.979, 1.505, 22.721], [2.041, -0.478, 18.466], [3.701, 4.779, 18.541], [2.287, 8.51, 22.667], [2.285, 5.011, 22.668], [3.581, -0.245, 22.297], [7.802, 3.311, 18.612], [3.712, 8.741, 18.711], [2.236, 3.357, 18.522], [6.491, 8.355, 15.859], [-0.131, 1.129, 15.302], [6.391, 3.013, 16.918], [6.089, 6.689, 14.812], [2.331, 6.757, 20.71], [5.704, 0.332, 17.082], [4.726, 5.004, 22.72], [3.874, 7.888, 15.352], [7.536, 5.008, 22.674], [6.36, 1.687, 19.135], [5.199, 4.74, 17.141], [-0.199, 3.258, 20.908], [5.06, 6.828, 17.754], [-0.198, 6.757, 20.907], [9.98, 8.507, 22.72], [8.832, 6.756, 22.3], [0.461, -0.4, 17.351], [8.392, 0.255, 16.924], [4.779, 8.925, 16.917], [7.639, 5.947, 13.956], [1.936, 7.032, 15.457], [3.58, 3.254, 22.298], [7.581, -0.243, 20.716], [8.936, 7.861, 17.885], [7.538, 1.508, 22.675], [7.583, 6.756, 20.716], [10.092, 1.472, 17.329], [1.082, 4.958, 19.078], [6.169, 1.507, 21.2], [1.061, 8.254, 19.128], [3.713, 0.326, 13.386], [6.39, 4.889, 19.024], [2.331, -0.243, 20.711], [5.053, -0.243, 20.908], [8.834, -0.245, 22.299], [-0.198, -0.243, 20.904], [0.916, 5.008, 21.194], [3.324, 6.788, 18.901], [4.728, 1.506, 22.725], [6.169, 8.506, 21.197], [7.38, 0.069, 18.578], [5.055, 6.756, 20.907], [8.831, 3.256, 22.302], [7.537, 8.509, 22.673], [7.306, 6.774, 18.354], [2.329, 3.257, 20.713], [9.978, 5.007, 22.722], [1.387, 1.476, 19.015], [9.392, 9.14, 15.512], [9.13, 4.602, 15.182], [3.923, 2.595, 17.063], [2.075, 1.629, 15.1], [4.723, 5.249, 15.315], [3.123, 8.568, 12.956], [1.354, 8.731, 11.43], [8.901, 1.564, 19.025], [7.104, 9.169, 11.123]]}, "run_times": ["melt and quench of 2 cells with the learned potential PET-MAD, 64 runs (154 atoms): 1,925 to 4,629 s each on 4 vCPUs (AMD EPYC, Intel Xeon).", "r²SCAN relaxation, 128 runs (154 atoms): 229 to 1,231 s each on 16 vCPUs (AMD EPYC, Intel Xeon).", "HSE06 single point, 4 runs (154 atoms): 626 to 1,275 s each on 16 vCPUs (AMD EPYC)."]}